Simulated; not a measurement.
{"material": "amorphous SiO₂/largely crystalline HfO₂ with an oxide layer of 75% Ba and 25% B", "family": "dipole layers between amorphous silica and largely crystalline hafnia", "design": {"dopant": "B", "codopant": "Ba", "share": 75}, "added_cations_1e14_per_cm2": {"B": 1.81, "Ba": 5.44}, "method": "Learned potentials made this structure. NEP89 quenched the two films, and PET-MAD relaxed them, and then, with every mass set to 25 u, melted the middle of the stack at 5000 K, held it at 3200 K for 4.5 ps, cooled it to 1400 K in 9 ps and then to 100 K, and relaxed it. r²SCAN at 500 eV (PAW, Γ point, dipole correction) then relaxed it for up to 12 steps, towards 0.12 eV/Å. Atoms tagged 0 stayed where the potentials put them, and those tagged 2 moved as one body. The undoped stacks' and crystalline oxides' values were calculated beforehand in the DFT code, with the same PAW files. A threshold shift is the vacuum step of a blank, which is the same stack with a layer of HfO₂, less this stack's.", "check_against_measurements": "This method missed its check: for six elements, differences between mean shifts were 0.32 V off, where 0.25 was allowed and predicting no change gives 0.44. That supports a large change's direction, and not its size. The other quantities are unchecked. No measured shift was compared for B. No measured shift was compared for Ba.", "limits": "There is no silicon channel, gate metal or fixed charge, and the layer was put at the interface by hand. The potentials have no explicit long-range electrostatics. PET-MAD's energies favour large dipoles more than r²SCAN's do, so it probably exaggerates differences between layers. The slab's free faces can set its gap. The melt's height is fixed by an assumed volume for each oxide, which the added thickness mostly repeats.", "note": "This is one small glass. Its step scatters from glass to glass by 0.6 to 1.2 V, depending on the layer, so only the mean of many is a prediction. A state's shares are as the DFT code divides it among the atoms, and another division would give other shares.", "zero_of_the_shifts": "The blank only adds HfO₂ to HfO₂, which should shift nothing, yet its vacuum step lies 0.26 ± 0.05 V from that of the stack with no layer, for an unknown cause. So the zero of these shifts is unsure by about that much, and those from the blank were mostly more negative than the measured ones.", "threshold_shift_of_all_cells_V": {"mean": -1.201, "standard_error": 0.093, "cells": 127, "mean_from_the_stack_with_no_layer": -0.94}, "r2SCAN": {"vacuum_step_hafnia_less_silica_eV": -0.072, "slab_gap_eV": 3.654, "highest_filled_state_shares": {"O": 0.95, "Si": 0.0, "Hf": 0.05, "Ba": 0.0, "B": 0.0}, "lowest_empty_state_shares": {"O": 0.65, "Si": 0.31, "Hf": 0.0, "Ba": 0.03, "B": 0.0}, "threshold_shift_V": -1.55, "largest_force_left_eV_per_angstrom": 0.111, "dopants": {"B": {"effective_coordination_number": 2.87, "oxygen_bond_angstrom": 1.367, "share_of_its_oxygens_on_Si": 0.33, "share_of_its_oxygens_on_Hf": 0.33}, "Ba": {"effective_coordination_number": 6.02, "oxygen_bond_angstrom": 2.703, "share_of_its_oxygens_on_Si": 0.41, "share_of_its_oxygens_on_Hf": 0.59}}, "Si_O_Si_bridges": 44, "oxygens_on_one_Si": 8, "O_O_bonds": 0}, "structure_from_the_learned_potentials": {"cell_angstrom": [10.5, 10.5, 29.0], "elements": "O Si O Si O O O Si Si Si Si O O O O O O O Si O O O O O O O O Si Si O O O Si Si Si Si O O O O O Si O Si Si O O Si O O O Si Si Si O O Si O O O O O O O O O O Si Si O O Si O O O O Hf O Hf O Hf O O O O O O O Hf O O O O Hf O Hf Hf Hf Hf Hf O O O O O O O O Hf Hf O O O O O O O O Hf Hf O O Hf O Hf O O Hf O Hf O Hf O O Hf O Hf O Hf Hf O Hf O O Ba Ba O Ba Ba B O O B O O O O Ba O Ba O", "tags": "11100011011101111000110011011101001011001111000111100000000100000100000112211211111112122112122122112222121111211122211212222222211211212212112211111111111111111", "positions_angstrom": [[9.108, 4.921, 9.897], [2.169, 0.529, 11.968], [4.405, 1.938, 10.298], [8.991, 2.382, 6.271], [5.299, 9.043, 7.17], [9.316, 6.219, 5.185], [1.123, 1.239, 12.999], [10.163, 1.985, 13.501], [4.609, 7.704, 7.753], [6.328, 4.034, 13.168], [5.006, 1.52, 11.74], [1.845, 9.462, 11.693], [9.418, 9.768, 7.532], [9.013, 1.748, 12.318], [6.887, 5.525, 9.544], [3.044, 4.96, 12.7], [4.021, 5.476, 9.521], [3.86, 3.095, 8.058], [1.38, 1.75, 6.63], [6.755, 5.609, 5.177], [5.356, 2.807, 12.692], [4.498, 7.913, 9.373], [10.026, 8.776, 5.184], [5.055, 3.831, 5.918], [7.399, 4.361, 11.967], [7.137, 2.812, 9.869], [8.08, 2.36, 7.625], [3.71, 6.854, 10.302], [9.602, 8.566, 13.246], [8.607, 9.632, 12.321], [10.437, 7.407, 7.382], [0.073, 3.523, 13.677], [5.292, 5.45, 5.851], [2.692, 6.386, 6.202], [3.027, 1.476, 9.278], [8.342, 5.941, 8.81], [4.336, 6.806, 11.804], [8.47, 0.668, 10.037], [0.071, 2.704, 6.543], [8.96, 0.892, 5.566], [2.092, 3.812, 9.602], [1.005, 8.302, 10.953], [8.622, 7.5, 13.893], [8.134, 0.553, 11.642], [9.948, 10.167, 6.034], [8.339, 5.241, 7.37], [8.464, 3.611, 5.352], [7.588, 1.509, 8.933], [6.453, 0.646, 11.799], [2.088, 7.166, 10.453], [3.747, 0.689, 12.468], [4.161, 2.634, 6.536], [5.199, 0.071, 7.685], [8.218, 5.172, 5.751], [0.951, 0.298, 6.031], [2.693, 2.35, 5.864], [10.4, 7.28, 5.752], [2.547, 5.174, 7.295], [3.906, 0.121, 8.663], [0.016, 8.65, 9.701], [8.208, 7.57, 8.651], [5.4, 6.366, 7.218], [3.919, 6.022, 5.168], [6.625, 0.3, 8.392], [1.715, 1.569, 8.193], [2.012, 1.191, 10.533], [4.995, 1.237, 6.559], [9.597, 8.398, 8.382], [3.162, 4.442, 8.623], [3.12, 7.67, 7.096], [1.366, 6.71, 5.35], [7.548, 4.292, 10.37], [6.451, 7.963, 18.683], [1.706, 9.589, 23.828], [1.707, 6.092, 23.833], [9.746, 1.024, 17.967], [4.31, 1.067, 19.602], [1.704, 2.589, 23.829], [7.179, 8.272, 16.834], [0.2, 6.105, 20.061], [4.681, 7.736, 19.648], [3.827, 5.636, 15.746], [2.97, 7.456, 18.663], [5.419, 6.055, 20.317], [7.031, 6.501, 15.925], [4.111, 4.342, 21.819], [6.998, 3.907, 14.609], [9.36, 4.347, 21.818], [2.857, 7.84, 23.404], [4.92, 9.675, 20.124], [10.406, 9.085, 20.008], [9.364, 7.839, 21.819], [5.336, 2.708, 20.114], [2.853, 0.84, 23.401], [6.632, 0.842, 22.015], [2.914, 5.545, 17.458], [0.271, 9.59, 22.299], [5.522, 6.091, 22.303], [5.77, 4.944, 16.211], [8.435, 8.039, 19.88], [9.357, 0.846, 21.816], [1.386, 4.342, 22.014], [9.397, 9.594, 23.767], [9.395, 2.594, 23.769], [7.143, 4.225, 17.515], [9.399, 6.091, 23.775], [7.966, 2.848, 19.648], [10.151, 3.854, 17.848], [0.687, 7.741, 18.582], [9.559, 4.425, 19.64], [6.636, 4.343, 22.013], [1.298, 1.263, 16.347], [0.075, 2.546, 20.138], [9.148, 7.625, 18.077], [4.107, 0.841, 21.819], [6.958, 6.091, 23.832], [4.148, 9.592, 23.777], [7.961, 5.698, 19.774], [8.927, 1.105, 19.777], [8.102, 0.842, 23.401], [4.951, 1.029, 17.656], [4.148, 6.089, 23.772], [8.107, 7.84, 23.403], [1.391, 7.841, 22.013], [2.853, 4.339, 23.403], [6.955, 2.593, 23.83], [6.638, 7.84, 22.015], [5.518, 2.592, 22.303], [6.957, 9.59, 23.829], [1.048, 2.267, 18.064], [0.908, 9.118, 17.19], [5.519, 9.59, 22.304], [0.034, 9.324, 14.316], [7.85, 9.927, 19.823], [0.268, 2.592, 22.3], [5.68, 8.879, 15.786], [8.105, 4.342, 23.402], [1.382, 0.841, 22.012], [10.276, 10.359, 16.11], [0.27, 6.092, 22.303], [1.099, 6.328, 17.147], [6.38, 4.427, 19.366], [4.113, 7.847, 21.822], [4.145, 2.591, 23.771], [6.246, 8.125, 13.449], [9.479, 5.428, 15.781], [9.527, 1.375, 14.835], [7.521, 1.859, 16.458], [2.714, 3.123, 14.719], [4.151, 5.64, 12.62], [4.11, 1.094, 15.407], [8.36, 9.793, 16.352], [4.634, 1.718, 16.468], [5.006, 3.027, 16.313], [2.473, 1.261, 19.116], [5.349, 5.358, 13.316], [2.36, 3.686, 17.467], [3.275, 9.502, 16.298], [4.902, 5.292, 18.083], [0.789, 4.692, 11.465], [0.03, 7.717, 12.113]]}, "structure_after_r2SCAN": {"cell_angstrom": [10.5, 10.5, 29.0], "elements": "O Si O Si O O O Si Si Si Si O O O O O O O Si O O O O O O O O Si Si O O O Si Si Si Si O O O O O Si O Si Si O O Si O O O Si Si Si O O Si O O O O O O O O O O Si Si O O Si O O O O Hf O Hf O Hf O O O O O O O Hf O O O O Hf O Hf Hf Hf Hf Hf O O O O O O O O Hf Hf O O O O O O O O Hf Hf O O Hf O Hf O O Hf O Hf O Hf O O Hf O Hf O Hf Hf O Hf O O Ba Ba O Ba Ba B O O B O O O O Ba O Ba O", "tags": "11100011011101111000110011011101001011001111000111100000000100000100000112211211111112122112122122112222121111211122211212222222211211212212112211111111111111111", "positions_angstrom": [[9.12, 4.898, 9.86], [2.162, 0.397, 11.917], [4.377, 1.923, 10.269], [8.991, 2.382, 6.271], [5.299, 9.043, 7.17], [9.316, 6.219, 5.185], [1.089, 1.044, 12.95], [10.12, 1.781, 13.449], [4.609, 7.704, 7.753], [6.347, 3.885, 13.098], [5.008, 1.395, 11.667], [1.875, 9.324, 11.641], [9.418, 9.768, 7.532], [8.972, 1.572, 12.266], [6.898, 5.506, 9.55], [3.04, 4.799, 12.605], [4.084, 5.43, 9.491], [3.86, 3.095, 8.058], [1.38, 1.75, 6.63], [6.755, 5.609, 5.177], [5.396, 2.658, 12.613], [4.506, 7.88, 9.373], [10.026, 8.776, 5.184], [5.055, 3.831, 5.918], [7.445, 4.275, 11.942], [7.159, 2.781, 9.853], [8.08, 2.36, 7.625], [3.725, 6.788, 10.281], [9.538, 8.32, 13.071], [8.572, 9.437, 12.163], [10.437, 7.407, 7.382], [0.03, 3.319, 13.624], [5.292, 5.45, 5.851], [2.692, 6.386, 6.202], [3.017, 1.448, 9.282], [8.342, 5.941, 8.81], [4.302, 6.705, 11.794], [8.503, 0.599, 9.965], [0.071, 2.704, 6.543], [8.96, 0.892, 5.566], [2.084, 3.824, 9.594], [1.028, 8.193, 10.876], [8.562, 7.204, 13.622], [8.12, 0.391, 11.553], [9.948, 10.167, 6.034], [8.339, 5.241, 7.37], [8.464, 3.611, 5.352], [7.607, 1.487, 8.924], [6.437, 0.5, 11.659], [2.102, 7.072, 10.343], [3.75, 0.559, 12.371], [4.161, 2.634, 6.536], [5.199, 0.071, 7.685], [8.218, 5.172, 5.751], [0.951, 0.298, 6.031], [2.693, 2.35, 5.864], [10.4, 7.28, 5.752], [2.547, 5.174, 7.295], [3.906, 0.121, 8.663], [0.056, 8.655, 9.654], [8.208, 7.57, 8.651], [5.4, 6.366, 7.218], [3.919, 6.022, 5.168], [6.625, 0.3, 8.392], [1.715, 1.569, 8.193], [1.99, 1.102, 10.503], [4.995, 1.237, 6.559], [9.597, 8.398, 8.382], [3.162, 4.442, 8.623], [3.12, 7.67, 7.096], [1.366, 6.71, 5.35], [7.578, 4.26, 10.349], [6.353, 7.533, 18.579], [1.586, 9.191, 23.646], [1.587, 5.693, 23.65], [9.67, 0.635, 17.799], [4.231, 0.685, 19.426], [1.584, 2.19, 23.646], [7.072, 7.969, 16.756], [0.074, 5.714, 19.868], [4.547, 7.353, 19.498], [3.723, 5.3, 15.603], [2.837, 7.093, 18.509], [5.29, 5.666, 20.146], [6.913, 6.254, 15.765], [3.991, 3.943, 21.636], [7.002, 3.712, 14.531], [9.24, 3.948, 21.635], [2.736, 7.441, 23.221], [4.806, 9.289, 19.924], [10.301, 8.712, 19.852], [9.244, 7.44, 21.637], [5.231, 2.327, 19.941], [2.733, 0.441, 23.218], [6.511, 0.443, 21.833], [2.794, 5.207, 17.306], [0.15, 9.191, 22.116], [5.401, 5.692, 22.12], [5.681, 4.664, 16.093], [8.303, 7.616, 19.727], [9.237, 0.447, 21.634], [1.266, 3.943, 21.832], [9.277, 9.195, 23.584], [9.275, 2.195, 23.586], [7.065, 3.974, 17.389], [9.278, 5.692, 23.592], [7.861, 2.436, 19.44], [10.02, 3.465, 17.659], [0.569, 7.376, 18.425], [9.435, 4.032, 19.46], [6.515, 3.944, 21.83], [1.241, 0.898, 16.2], [-0.028, 2.161, 19.949], [9.025, 7.251, 17.911], [3.987, 0.442, 21.636], [6.838, 5.692, 23.649], [4.028, 9.194, 23.594], [7.849, 5.314, 19.651], [8.832, 0.698, 19.608], [7.982, 0.443, 23.218], [4.903, 0.742, 17.482], [4.028, 5.69, 23.589], [7.987, 7.442, 23.22], [1.27, 7.442, 21.83], [2.733, 3.94, 23.22], [6.834, 2.194, 23.647], [6.518, 7.441, 21.832], [5.397, 2.194, 22.12], [6.836, 9.191, 23.647], [0.96, 1.908, 17.897], [0.777, 8.747, 17.026], [5.398, 9.191, 22.121], [-0.043, 9.058, 14.149], [7.752, 9.532, 19.597], [0.148, 2.193, 22.117], [5.528, 8.566, 15.772], [7.985, 3.943, 23.22], [1.262, 0.442, 21.829], [10.174, 10.024, 15.975], [0.15, 5.694, 22.12], [0.979, 5.969, 16.98], [6.249, 4.065, 19.235], [3.993, 7.448, 21.639], [4.024, 2.192, 23.588], [6.194, 7.959, 13.436], [9.36, 5.14, 15.656], [9.48, 1.122, 14.75], [7.508, 1.624, 16.403], [2.661, 2.85, 14.616], [4.141, 5.482, 12.552], [4.03, 0.785, 15.24], [8.249, 9.454, 16.139], [4.6, 1.404, 16.278], [4.997, 2.711, 16.098], [2.404, 0.888, 18.922], [5.348, 5.193, 13.215], [2.247, 3.342, 17.289], [3.157, 9.246, 16.257], [4.765, 4.898, 17.941], [0.744, 4.622, 11.494], [0.026, 7.524, 11.953]]}, "run_times": ["melt and quench of 2 cells with the learned potential PET-MAD, 64 runs (161 atoms): 2,412 to 5,776 s each on 4 vCPUs (AMD EPYC, Intel Xeon).", "r²SCAN relaxation, 127 runs (161 atoms): 145 to 1,361 s each on 16 vCPUs (AMD EPYC, Intel Xeon).", "HSE06 single point, 4 runs (161 atoms): 415 to 1,049 s each on 16 vCPUs (AMD EPYC, Intel Xeon)."]}